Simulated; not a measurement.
{"formula": "Ba2Pd6GeAs", "space_group": "R-3m", "property": "relaxed structure and formation energy", "method": {"name": "r²SCAN", "program": "dft", "known_error": "On alloys and other crystals with few anions or none in our tests, it missed measured formation enthalpies by 0.05 eV per atom and volumes by 1.5% on average. Its competing phases and elements may have used any of our builds. Put on one zero, their energies agreed within 0.13 meV per atom in nine of ten, but about one magnetic run in fifty ended in another state."}, "notes": ["A learned potential took the relaxation's first steps, and DFT finished it. No distortion of lower symmetry was looked for, except any that an order of spins or orbitals brings, so the crystal may be unstable against one.", "The hull is built from a list of measured and predicted phases of these elements, in the same method. Most of those were relaxed by a learned potential and then loosely by DFT, which in a few left the potential's cell as it was.", "In our tests the cohesive energies of 22 transition metals missed by 0.4 eV per atom on average, and a compound carries its elements' errors in proportion.", "The states at the Fermi level are averaged over about 0.1 eV.", "Our list of phases has no other structure of this formula, so none was compared."], "values": {"formation_energy_eV_per_atom": -0.698, "energy_above_hull_meV_per_atom": 27, "cohesive_energy_eV_per_atom": 4.24, "band_gap_eV": 0.0, "states_at_fermi_level_per_eV_per_atom": 0.43, "unenhanced_sommerfeld_coefficient_mJ_per_K2_per_mol_of_atoms": 1.0, "density_g_per_cm3": 8.09, "volume_Å3_per_atom": 21.77, "magnetic_order": "none", "dimensions_of_bonding": 3, "is_polar": false, "nearest_neighbours_Å": {"Pd–As": 2.45, "Pd–Ge": 2.48, "Ba–Pd": 3.28}, "neighbours": {"Ba": "12 Pd (3 at 3.28, 6 at 3.54 and 3 at 3.55 Å), 1 As at 3.61 Å, 3 Ge at 3.96 Å and 3 Ba at 4.20 Å", "Pd": "1 As at 2.45 Å, 1 Ge at 2.48 Å, 4 Pd (2 at 2.76 and 2 at 2.90 Å) and 4 Ba (1 at 3.28, 2 at 3.54 and 1 at 3.55 Å)", "Ge": "6 Pd at 2.48 Å", "As": "6 Pd at 2.45 Å and 2 Ba at 3.61 Å"}, "lowest_mixture_of_other_formulas": [{"formula": "BaPd3As", "space_group": "I4_1md", "share_of_atoms": 0.5, "formation_energy_eV_per_atom": -0.769, "structure_is_by_analogy": true}, {"formula": "BaPd3Ge", "space_group": "I4_1md", "share_of_atoms": 0.5, "formation_energy_eV_per_atom": -0.681, "structure_is_by_analogy": true}], "energy_above_that_mixture_meV_per_atom": 27}, "structure": {"cell": {"a": 6.71, "c": 16.747}, "sites": [["Ba", "6c", 0, 0, 0.2845], ["Pd", "18h", 0.1369, 0.8631, 0.1135], ["Ge", "3a", 0, 0, 0], ["As", "3b", 0, 0, 0.5]], "relaxed_in": "r²SCAN", "before_relaxation": {"source": "a calculated one from the Alexandria database", "space_group": "R-3m", "cell": {"a": 6.764, "c": 16.94}, "sites": [["Ba", "6c", 0, 0, 0.2844], ["Pd", "18h", 0.1375, 0.8625, 0.113], ["Ge", "3a", 0, 0, 0], ["As", "3b", 0, 0, 0.5]]}}, "notes_on_the_results": {"notes": ["The formation energy is relative to bcc Ba, fcc Pd (ferromagnetic in r²SCAN, unlike the real metal; the moments lower that metal by about 10 meV per Pd atom), diamond Ge and black As (not its usual form).", "No lower state came from starting with parallel spins."]}, "run_times": {"relaxation_and_ground_state": ["The learned potential PET-MAD, first guess at the structure, which DFT may not use (10 atoms): 16 s on 4 vCPUs (AMD EPYC).", "r²SCAN single point, 5 runs (10 atoms): from 10 s (196 k-points, light settings) to 18 s (432 k-points) on 4 vCPUs (AMD EPYC), summing to 69 s.", "r²SCAN relaxation (10 atoms, 6×6×6 k-mesh, 4 steps): 8 s on 16 vCPUs (AMD EPYC).", "r²SCAN single point with band energies (10 atoms, 6×6×6 k-mesh, bands at 111 k-points): 11 s on 16 vCPUs (AMD EPYC).", "Together these used 11 vCPU-minutes."]}}